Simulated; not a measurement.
{"formula": "Ca2SnGe", "space_group": "Amm2", "property": "relaxed structure and formation energy", "method": {"name": "r²SCAN", "program": "dft", "known_error": "On alloys and other crystals with few anions or none in our tests, it missed measured formation enthalpies by 0.05 eV per atom and volumes by 1.5% on average. Its competing phases and elements may have used any of our builds. Put on one zero, their energies agreed within 0.13 meV per atom in nine of ten, but about one magnetic run in fifty ended in another state."}, "notes": ["A learned potential took the relaxation's first steps, and DFT finished it. No distortion of lower symmetry was looked for, except any that an order of spins or orbitals brings, so the crystal may be unstable against one.", "The values with spin–orbit coupling rest on a further run, with no atom moved. All the others leave it out.", "The hull is built from a list of measured and predicted phases of these elements, in the same method. Most of those were relaxed by a learned potential and then loosely by DFT, which in a few left the potential's cell as it was.", "The states at the Fermi level are averaged over about 0.1 eV.", "A label such as Ca1 counts that element's sites, in the structure's order.", "The formation energy is relative to fcc Ca, grey Sn and diamond Ge.", "r²SCAN puts grey tin, the reference for Sn, about 0.1 eV per atom too far below white tin, the metal (against the real difference in Mehl et al., arXiv:2010.07168). So a metal's formation energy can be about 0.1 eV too high for each Sn atom, as our fit to measured intermetallics also finds, with a wide scatter. That changes its energy above the hull only where elemental Sn is a competing phase."], "caution": "Some of these results are doubtful; see the notes after them.", "structure": {"cell": {"a": 4.181, "b": 4.709, "c": 11.179}, "sites": [["Ca", "2a", 0, 0, 0], ["Ca", "2b", 0.5, 0, 0.2723], ["Sn", "2a", 0, 0, 0.7106], ["Ge", "2b", 0.5, 0, 0.5499]], "relaxed_in": "r²SCAN", "before_relaxation": {"source": "a calculated one from the Open Quantum Materials Database", "space_group": "Amm2", "cell": {"a": 4.214, "b": 4.632, "c": 11.282}, "sites": [["Ca", "2a", 0, 0, 0], ["Ca", "2b", 0.5, 0, 0.2761], ["Sn", "2a", 0, 0, 0.7127], ["Ge", "2b", 0.5, 0, 0.5513]]}}, "values": {"formation_energy_eV_per_atom": -0.731, "energy_above_hull_meV_per_atom": 22, "cohesive_energy_eV_per_atom": 3.56, "band_gap_eV": 0.0, "states_at_fermi_level_per_eV_per_atom": 0.38, "unenhanced_sommerfeld_coefficient_mJ_per_K2_per_mol_of_atoms": 0.89, "density_g_per_cm3": 4.1, "volume_Å3_per_atom": 27.51, "magnetic_order": "none", "formation_energy_with_spin_orbit_eV_per_atom": -0.732, "band_gap_with_spin_orbit_eV": 0.0, "states_at_fermi_level_with_spin_orbit_per_eV_per_atom": 0.38, "dimensions_of_bonding": 3, "is_polar": true, "nearest_neighbours_Å": {"Sn–Ge": 2.76, "Ca–Ge": 3.1}, "neighbours": {"Ca1": "4 Ge at 3.20 Å, 3 Sn (1 at 3.23 and 2 at 3.33 Å) and 2 Ca at 3.69 Å", "Ca2": "3 Ge (1 at 3.10 and 2 at 3.42 Å), 4 Sn at 3.22 Å and 2 Ca at 3.69 Å", "Sn": "2 Ge at 2.76 Å (99° apart) and 7 Ca (4 at 3.22, 1 at 3.23 and 2 at 3.33 Å)", "Ge": "2 Sn at 2.76 Å (99° apart) and 7 Ca (1 at 3.10, 4 at 3.20 and 2 at 3.42 Å)"}, "lowest_mixture_of_other_formulas": [{"formula": "CaGe", "space_group": "Cmcm", "share_of_atoms": 0.5, "formation_energy_eV_per_atom": -0.757, "structure_is_from": "the Materials Project"}, {"formula": "CaSn", "space_group": "Cmcm", "share_of_atoms": 0.5, "formation_energy_eV_per_atom": -0.75, "structure_is_from": "the Materials Project"}], "energy_above_that_mixture_meV_per_atom": 22}, "notes_on_the_results": {"notes": ["Another structure of this formula, one from Alexandria in space group P2_1/m, lies 5 meV per atom below the crystal. That structure has a formation energy of −0.736 eV per atom and 27.5 Å³ per atom, and is listed with 8 atoms in its primitive cell. On its own mesh of k-points, that structure's gap is zero in r²SCAN.", "No moments survive from a start with parallel spins."]}, "run_times": {"relaxation_and_ground_state": ["The learned potential PET-MAD, first guess at the structure, which DFT may not use (4 atoms): 7 s on 4 vCPUs (AMD EPYC).", "r²SCAN single point, 3 runs (4 atoms): from 10 s (90 k-points, spin-polarised) to 12 s (336 k-points, spin-polarised, light settings) on 4 vCPUs, summing to 32 s.", "r²SCAN relaxation (4 atoms, 336 k-points, 5 steps): 16 s on 4 vCPUs (Intel Xeon).", "r²SCAN relaxation (4 atoms, 1,920 k-points, 5 steps): 20 s on 16 vCPUs (AMD EPYC).", "r²SCAN single point with band energies (4 atoms, 400 k-points, bands at 304 k-points): 22 s on 4 vCPUs (Intel Xeon).", "r²SCAN single point with density of states (4 atoms, 1,296 k-points): 30 s on 4 vCPUs (Intel Xeon).", "r²SCAN+SOC single point with density of states (4 atoms, 1,296 k-points): 36 s on 16 vCPUs (AMD EPYC).", "Together these used 22 vCPU-minutes."]}}